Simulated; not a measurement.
{"formula": "Ba4La2RuSbO12", "space_group": "C2/m", "property": "orbital make-up of the electronic states", "method": {"name": "r²SCAN, with Löwdin's projections of the states", "program": "our DFT code", "known_error": "In our tests on 61 crystals, our DFT code and VASP agreed within 0.05 eV on a centre and 1 point on a share nine times in ten, but another choice of orbitals often changes a share by 10 to 60% of itself, and typically moves a centre by 0.1 eV, or by 0.3 for an early metal's d and 0.7 for a metal's p."}, "notes": ["Our DFT code projects the states on free atoms' orbitals, made orthogonal by Löwdin's method, and our own script averages over energy, so counts and shares are approximate.", "A shell's centre is the mean energy of the middle 80% of its filled states, over all its element's atoms, and its marks are the means around their 10% and 90% points. Its count includes its share of the bonds, so a formally empty shell has one too.", "What a shell has below the lowest energy that is counted, as in the 2s bands of N, O and F, is left out, so its count can be short.", "Energies are from the valence-band top, and states are counted down to −12 eV, or −17 for Ba 5p and Sb 5s. A shell may have gaps between its marks, so its centre is a mean and needn't be a level. Weight in a distant band can pull a mark far out, and the centre too.", "The shares of the highest filled and the lowest empty state are means over any states that are degenerate with them. Those within 0.3 eV can differ, since a flatter band nearby can outweigh that state.", "The rest of the states lies in shells that aren't named, such as most elements' outer s, or in no orbital, as between the atoms. Most metals' empty p shells aren't projected on, so their neighbours' counts and shares take in part of that weight.", "The empty d shell of Ba is projected on for the shares, and not for the counts.", "The d shells of Ba and La are wide enough to take in part of the neighbours' states, so their weight in the filled states can be too high.", "The f shell of La is empty in the free atom, so its count is mixed in from other states, and its weight in the filled states depends much on the projection.", "These states are calculated without spin–orbit coupling, which would split Ba 5p and Sb 5p.", "The remaining notes are on the crystal's structure and ground state.", "The magnetic orders were compared without spin–orbit coupling, which is strong on Ru, and can change which is lowest.", "r²SCAN can choose the wrong magnetic order, or give one to a crystal that really has none."], "caution": "The crystal's structure or ground state is in some doubt; see the notes after the results.", "structure": {"cell": {"a": 10.494, "b": 6.062, "c": 10.58, "beta": 108.97}, "sites": [["Ba", "4i", 0.1222, 0, 0.371], ["Ba", "4i", 0.3707, 0, 0.1155], ["La", "4i", 0.2511, 0, 0.7482], ["Ru", "2a", 0, 0, 0], ["Sb", "2d", 0, 0.5, 0.5], ["O", "4i", 0.0932, 0, 0.8659], ["O", "4i", 0.4212, 0, 0.6479], ["O", "8j", 0.1245, 0.2279, 0.1009], ["O", "8j", 0.131, 0.2678, 0.5952]], "relaxed_in": "r²SCAN", "starting_structure": "a calculated one from the Materials Project"}, "values": {"filled_shells": {"Ba 5p": {"electrons_per_atom": 5.9, "centre_eV": -11.4, "lower_mark_eV": -11.6, "upper_mark_eV": -11.0}, "La 5d": {"electrons_per_atom": 1.4, "centre_eV": -2.89, "lower_mark_eV": -7.3, "upper_mark_eV": -1.4}, "La 4f": {"electrons_per_atom": 0.3, "centre_eV": -1.84, "lower_mark_eV": -4.2, "upper_mark_eV": -0.9}, "Ru 4d": {"electrons_per_atom": 5.5, "centre_eV": -3.89, "lower_mark_eV": -5.2, "upper_mark_eV": -0.2}, "Sb 5s": {"electrons_per_atom": 0.7, "centre_eV": -7.44, "lower_mark_eV": -10.0, "upper_mark_eV": -7.3}, "Sb 5p": {"electrons_per_atom": 1.1, "centre_eV": -4.33, "lower_mark_eV": -4.9, "upper_mark_eV": -3.6}, "O 2p": {"electrons_per_atom": 5.0, "centre_eV": -2.15, "lower_mark_eV": -4.5, "upper_mark_eV": -0.9}}, "shares_within_0.3_eV_of_the_valence_band_top_percent": {"O 2p": 51, "Ru 4d": 39, "Ba 5d": 4, "La 5d": 2, "La 4f": 1, "the rest": 3}, "shares_within_0.3_eV_of_the_conduction_band_bottom_percent": {"Ru 4d": 63, "O 2p": 26, "Ba 5d": 4, "La 5d": 4, "La 4f": 1, "the rest": 2}, "shares_of_the_highest_filled_state_percent": {"O 2p": 53, "Ru 4d": 39, "Ba 5d": 4, "La 4f": 1, "the rest": 3}, "shares_of_the_lowest_empty_state_percent": {"Ru 4d": 63, "O 2p": 20, "La 5d": 7, "Ba 5d": 5, "La 4f": 1, "the rest": 3}}, "ground_state": {"method": "r²SCAN", "program": "our DFT code", "energy_above_hull_meV_per_atom": 0, "magnetic_order": "antiferromagnetic"}, "notes_on_the_results": {"notes": ["The highest energy at which Ba 5p holds most of the states is −11.25 eV, and the next band begins 3.70 eV above that.", "The remaining notes are on the crystal's structure and ground state.", "The crystal's relaxation began in space group P-1 with 20 atoms in the primitive cell, and ended within 0.03 Å of the higher symmetry of space group C2/m.", "A non-collinear magnetic order, of which none was calculated, is likely to be lower.", "Without a U, the gap in r²SCAN of a compound with moments on an open d shell can be several times too narrow."]}, "run_times": {"this_property": ["Our DFT code, r²SCAN single point with density of states, 2 runs (40 atoms, 45 k-points, 360-point k-mesh for the density of states, spin-polarised): 7.6 to 9.0 min each on 16 vCPUs (AMD EPYC).", "Of these, the runs added for the analysis of the shells (methods run: r²SCAN) used 2.0 vCPU-hours.", "Of these, the runs added for the analysis of the band edges (methods run: r²SCAN) used 2.4 vCPU-hours.", "A calculation may also rest on runs that weren't added for it."]}}